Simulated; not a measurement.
{"formula": "Ta3N5", "space_group": "Cmcm", "property": "a dopant's or impurity's charge states, levels and formation energy", "of": {"defect": "C on Ta's site", "site": ["Ta", "8f", 0, 0.1334, 0.56]}, "series": ["Guests on Ta's site in Ta3N5 (Cmcm)", "C on Ta's site in different crystals"], "results": {"r²SCAN": {"method": {"name": "r²SCAN supercell at one k-point, searched from several starting structures in PBEsol, corrected for its size, and set against HSE06's band edges, with the energies of the states that are stable or nearly so from a larger supercell of 160 atoms", "program": "VASP 6.6.1 for the supercells and the alignment of the band edges, and our DFT code for the host's permittivities, gap in HSE06 and competing phases, with our own scripts for the search, the relaxations and the size correction", "known_error": "As it's run here, 23 levels of single acceptors were 0.20 eV from measured ones on average, or 48% of their mean depth, and mostly too deep. It gave no value for 1 more, which may be the harder ones. The tests of the method as it's run here weren't blind: the calculation, and our rules for which values count, were refined after results on those cases had been seen, though nothing was fitted to them. With earlier builds and no larger supercell, a blind test missed our pass mark on 15 acceptors, whose depths were 0.20 eV from measured ones on average (75% of the mean depth), and mostly too large. Formation energies were checked only for 8 interstitial 3d metals in Si, and were 0.43 eV (16%) from measured ones on average, and mostly too low.", "formation_energies": "They are VASP's, all raised by 0.07 eV, which is our DFT code's difference from it on single points at a charge of −1, each with its own elements. That is because VASP's PAW files here are lighter."}, "values": {"host_band_gap_in_HSE06_eV": 2.27, "stable_charges": [3, -1], "transition_levels": [{"charges": "+3/-1", "above_valence_band_eV": 0.86, "below_conduction_band_eV": 1.41}], "formation_energy_with_fermi_level_at_valence_band_top_eV": {"+3": 2.53, "+2": 4.26, "+1": 5.0, "-1": 5.97}, "formation_energy_with_fermi_level_in_mid_gap_eV": 4.84, "growth_for_these_energies": {"chemical_potentials_from_elements_at_0_K_eV": {"C": 0.0, "Ta": -1.74}, "in_equilibrium_with": ["elemental C", "solid Ta₃N₄ (structure from our own calculations)"]}}, "bader_charges": {"method": "Bader's partition of r²SCAN's density in our DFT code, on VASP's structures and spins, in units of e. They are usually much smaller than formal charges.", "by_the_cell's_charge": {"+3": {"guest": 1.23, "atom_that_it_replaces": 2.69, "nearest_neighbours": [{"element": "N", "count": 4, "mean_charge": -1.12, "in_the_perfect_crystal": -1.61}]}, "−1": {"guest": 1.39, "atom_that_it_replaces": 2.69, "nearest_neighbours": [{"element": "N", "count": 3, "mean_charge": -1.41, "in_the_perfect_crystal": -1.59}]}}}, "second_code": {"method": "Our DFT code repeated the stable states in r²SCAN as single points on VASP's structures and spins, with its own PAW files and its own energies of the elements. It then searched each for a lower electronic state, with the spin free and the atoms held. The structures, the band edges, any change in a larger supercell and any hydrogen-like estimate are taken from the first calculation, so those aren't checked.", "levels_above_valence_band": {"(+3/−1)": {"VASP_eV": 0.86, "dft_eV": 0.86, "difference_as_percent_of_the_gap": -0.2}}, "formation_energy_from_the_elements_in_mid_gap": {"VASP_eV": 6.51, "dft_eV": 6.58, "difference_as_percent": 1.1}, "search_by_charge": {"+3": "It found no state more than 0.05 eV lower.", "−1": "It found no state more than 0.05 eV lower."}}}, "HSE06": {"method": {"name": "HSE06 supercell at one k-point, with the atoms relaxed from where r²SCAN left them after a search in PBEsol, and corrected for its size, with r²SCAN's changes of energy in a larger supercell of 160 atoms", "program": "Our DFT code, after the semilocal runs in VASP 6.6.1, with our own scripts for the search, the relaxations and the size correction", "known_error": "As it's run here, 22 levels of single acceptors were 0.12 eV from measured ones on average, or 29% of their mean depth. It gave no value for 2 more, which may be the harder ones. The tests of the method as it's run here weren't blind: the calculation, and our rules for which values count, were refined after results on those cases had been seen, though nothing was fitted to them."}, "values": {"host_band_gap_eV": 2.27, "stable_charges": [3, -1], "transition_levels": [{"charges": "+3/-1", "above_valence_band_eV": 1.01, "below_conduction_band_eV": 1.26}]}}, "DD-RSH-CAM": {"method": {"name": "DD-RSH-CAM supercell at one k-point, with the atoms relaxed from where r²SCAN left them after a search in PBEsol, and corrected for its size, with r²SCAN's changes of energy in a larger supercell of 160 atoms", "program": "Our DFT code, after the semilocal runs in VASP 6.6.1, with our own scripts for the search, the relaxations and the size correction", "known_error": "As it's run here, 20 levels of single acceptors were 0.53 eV from measured ones on average, or 122% of their mean depth, and mostly too deep. We count that as a miss. It gave no value for 4 more, which may be the harder ones. The tests of the method as it's run here weren't blind: the calculation, and our rules for which values count, were refined after results on those cases had been seen, though nothing was fitted to them."}, "values": {"host_band_gap_eV": 2.31, "stable_charges": [3, -1], "transition_levels": [{"charges": "+3/-1", "above_valence_band_eV": 1.07, "below_conduction_band_eV": 1.24}]}}}, "agreement": "The functionals r²SCAN, HSE06 and DD-RSH-CAM agree that this defect can turn positive (a donor level) or negative (an acceptor level), and that it is stable at a charge of +3 and −1. A level counts here however deep it is, and needn't dope the crystal. The one level that can be compared is (+3/−1): r²SCAN, HSE06 and DD-RSH-CAM put it 38%, 44% and 46% of the way up their gaps, and differ by 8% of the gap. These results aren't independent: the hybrids start from r²SCAN's structures and spins, or from each other's, and try no other charge, and r²SCAN takes HSE06's band edges.", "formation_energy_from_the_elements_in_mid_gap": {"about": "The guest comes from its element at 0 K, and any atom that it replaces returns to its own, so no compound limits their chemical potentials. The Fermi level is in the middle of HSE06's gap, and each method has its own lowest charge there. The elements have r²SCAN's structures and magnetic orders in each method, but for weak moments and moves worth under 0.05 eV, and any change that r²SCAN found in a larger supercell is added in each. Unless it's noted otherwise, the r²SCAN and rev-vdW-DF2 values are VASP's, shifted by our DFT code's difference from it on single points in r²SCAN. The HSE06 value comes from the same code and supercells as its levels, with no dispersion forces. The rev-vdW-DF2 value comes from single points in VASP on r²SCAN's structures and spins, at each charge within 0.5 eV of the lowest in r²SCAN. HSE06's and rev-vdW-DF2's formation energies haven't been checked against measurements. HSE06's value rests on elemental Ta, and a hybrid is poorly suited to a metal with partly filled d bands.", "r²SCAN": {"program": "VASP, shifted towards our DFT code", "charge": -1, "energy_eV": 6.58}, "HSE06": {"program": "our DFT code", "charge": -1, "energy_eV": 6.62, "by_charge_with_fermi_level_at_valence_band_top_eV": {"+3": 3.72, "−1": 7.76}}, "rev-vdW-DF2": {"program": "VASP, shifted towards our DFT code", "charge": -1, "energy_eV": 5.96}, "agreement": {"on_the_sign": "they agree", "spread_eV": 0.66, "spread_as_percent_of_the_mean_size": 10}}, "explaining_quantities": {"about": "These are for the first supercell, and the charges that came out stable, except those whose energy is only an estimate. Each functional relaxes from the last one's structure, and stops once it's predicted to gain under 8 meV more (16 in r²SCAN, after its first step), so distances may be a few hundredths of an Å off its own minimum, or still the last one's. One k-point can split bonds that should be equal, by as much as 6% for a soft centre in a narrow gap, and so a splitting of that size doesn't show a real distortion. A guest's move off its site may be false too. Orbitals are Kohn–Sham ones at the supercell's one k-point, which misses the band edges, and count from that functional's own valence-band top with no correction for the cell's charge, so they aren't transition levels. The nearest atoms needn't all be bonded.", "host_band_edges_on_r²SCAN's_structure_with_the_mean_potentials_aligned": {"r²SCAN": {"valence_band_top_eV": 0.0, "conduction_band_bottom_eV": 1.58}, "HSE06": {"valence_band_top_eV": -0.42, "conduction_band_bottom_eV": 1.85}}, "host_static_permittivity_in_r²SCAN_principal_values": [33.6, 38.1, 57.0], "r²SCAN": {"moments_and_shares": "within VASP's atomic spheres", "nearest_atoms_of_the_replaced_atom_Å": {"N": [1.95, 2.03, 2.04, 2.04, 2.23, 2.26]}, "by_charge": {"+3": {"nearest_atoms_Å": {"N": [1.45, 1.47, 1.5, 1.52, 2.37, 2.42]}, "guest_off_its_site_Å": 0.73, "largest_move_of_a_host_atom_Å": 2.01, "the_cell's_moment_μB": 0, "highest_filled_orbital": {"eV": 0.24, "percent_on_the_guest": 3}, "lowest_empty_orbital": {"eV": 1.93, "percent_on_the_guest": 0}}, "-1": {"nearest_atoms_Å": {"N": [1.37, 1.39, 1.39, 3.04], "Ta": [2.52, 3.09]}, "guest_off_its_site_Å": 1.08, "largest_move_of_a_host_atom_Å": 0.48, "the_cell's_moment_μB": 0, "highest_filled_orbital": {"eV": -0.22, "percent_on_the_guest": 0}, "lowest_empty_orbital": {"eV": 2.09, "percent_on_the_guest": 1}}}}, "HSE06": {"moments_and_shares": "Hirshfeld's and Voronoi's, in our DFT code", "nearest_atoms_of_the_replaced_atom_Å": {"N": [1.95, 2.03, 2.04, 2.04, 2.23, 2.25]}, "by_charge": {"+3": {"nearest_atoms_Å": {"N": [1.45, 1.48, 1.49, 1.51, 2.37, 2.42]}, "guest_off_its_site_Å": 0.73, "largest_move_of_a_host_atom_Å": 2.03, "the_cell's_moment_μB": 0, "highest_filled_orbital": {"eV": 0.25, "percent_on_the_guest": 3}, "lowest_empty_orbital": {"eV": 2.68, "percent_on_the_guest": 0}}, "-1": {"nearest_atoms_Å": {"N": [1.37, 1.38, 1.39, 3.05], "Ta": [2.52, 3.1]}, "guest_off_its_site_Å": 1.1, "largest_move_of_a_host_atom_Å": 0.48, "the_cell's_moment_μB": 0, "highest_filled_orbital": {"eV": -0.21, "percent_on_the_guest": 0}, "lowest_empty_orbital": {"eV": 2.82, "percent_on_the_guest": 1}}}}, "DD-RSH-CAM": {"moments_and_shares": "Hirshfeld's and Voronoi's, in our DFT code", "nearest_atoms_of_the_replaced_atom_Å": {"N": [1.95, 2.03, 2.04, 2.04, 2.23, 2.25]}, "by_charge": {"+3": {"nearest_atoms_Å": {"N": [1.44, 1.48, 1.49, 1.51, 2.37, 2.42]}, "guest_off_its_site_Å": 0.73, "largest_move_of_a_host_atom_Å": 2.03, "the_cell's_moment_μB": 0, "highest_filled_orbital": {"eV": 0.25, "percent_on_the_guest": 3}, "lowest_empty_orbital": {"eV": 2.72, "percent_on_the_guest": 0}}, "-1": {"nearest_atoms_Å": {"N": [1.37, 1.37, 1.39, 3.06], "Ta": [2.51, 3.09]}, "guest_off_its_site_Å": 1.11, "largest_move_of_a_host_atom_Å": 0.49, "the_cell's_moment_μB": 0, "highest_filled_orbital": {"eV": -0.22, "percent_on_the_guest": 1}, "lowest_empty_orbital": {"eV": 2.86, "percent_on_the_guest": 1}}}}}, "structure": {"host": {"relaxed_in": "r²SCAN", "relaxed_by": "our DFT code", "cell": {"a": 3.872, "b": 10.262, "c": 10.298}, "sites": [["Ta", "4c", 0, 0.1966, 0.25], ["Ta", "8f", 0, 0.1334, 0.56], ["N", "4c", 0, 0.763, 0.25], ["N", "8f", 0, 0.047, 0.1187], ["N", "8f", 0, 0.3079, 0.0741]], "starting_structure": "a measured one from the Crystallography Open Database"}, "defect_in_r²SCAN": {"supercell_vectors_Å": [[0.0, -10.262, 0.0], [0.0, 0.0, 10.298], [-9.681, -5.131, 0.0]], "the_16_nearest_atoms_from_the_guest_by_charge_Å": {"+3": [["N", -0.18, -1.05, -0.98], ["N", 1.34, 0.24, 0.56], ["N", -0.95, -0.19, 1.14], ["N", -0.37, 1.29, -0.72], ["N", -2.23, 0.3, 0.75], ["N", -0.54, 0.67, 2.26], ["Ta", -0.41, 0.33, -2.68], ["Ta", 1.53, 2.17, -0.74], ["Ta", 1.44, 1.44, 2.39], ["Ta", -0.38, -3.02, -0.9], ["Ta", -2.3, 2.11, -0.66], ["N", 1.48, 1.08, -2.68], ["Ta", 3.37, -0.29, 0.48], ["N", 1.46, 3.04, 1.1], ["N", -2.31, 1.07, -2.64], ["Ta", -2.43, 1.56, 2.51]], "-1": [["N", -0.4, -1.07, 0.76], ["N", -0.5, -0.11, -1.29], ["N", 0.93, 0.96, 0.36], ["Ta", -0.81, -2.14, -1.06], ["N", -0.83, 2.62, -1.3], ["Ta", 3.02, 0.64, 0.25], ["N", -0.84, 1.86, 2.41], ["N", -2.82, 1.38, 0.38], ["N", 1.13, -2.75, -1.17], ["Ta", -0.84, 1.33, -2.9], ["Ta", 1.06, 3.06, -1.05], ["N", 3.07, -1.22, 0.82], ["Ta", 1.02, 2.4, 2.21], ["N", 3.02, -0.25, -1.62], ["Ta", -0.77, -2.57, 2.17], ["N", 1.13, 1.98, -2.98]]}}}, "notes": {"on all the methods": ["Charges from +3 to −1 were calculated, in a supercell of 80 atoms whose images lie 10.3 Å apart. There, at one mean-value k-point, away from Γ, VASP relaxed 92 defect structures with PBEsol, and then, with r²SCAN, the best at each charge that the defect held. A relaxation stops, often at its first step in the second functional, once it is predicted to gain under 4 meV more in the first or 8 meV in the second (16 after its first step), and that gain is counted. One that runs out of steps may have up to 50 meV left. The size correction (after Kumagai and Oba) uses a static permittivity of 34 to 57 by axis. Of the structures in PBEsol, 24 began from random distortions on the reported site, at charges of +3 and −1, and three of these came to no usable end. Where PBEsol left other forms near the best there, the lowest few were relaxed in r²SCAN too. Last, four in PBEsol began from the best structure of a nearby charge. That stage found no clearly lower state that is counted. Each of two sites of Ta had its own search through the charges. The numbers here are for the site Ta2, on which the defect costs least in r²SCAN, to within 0.05 eV, at a charge of +3.", "The levels on the other site are only for information, and are from r²SCAN's energies in the first supercell, counted from HSE06's valence-band top. On Ta1 it costs 0.10 eV less in mid-gap, and has (+3/+2) at 0.20 eV; (+2/−1) at 0.68 eV.", "This C has no valence electron left to give once the defect's charge is −1, so at +3 the further holes are on the host's atoms.", "Only the nearest neighbours are listed, so longer bonds may be left out.", "An element's sites are numbered in the order in which the structure lists them.", "Every value leaves out spin–orbit coupling, which in r²SCAN hardly changes the host's gap.", "The host was relaxed with its symmetry kept. On a coarser k-mesh that both codes took, VASP's gap with the supercell's PAW files differs from our DFT code's in HSE06 by −0.074 eV (−3.2%), and in DD-RSH-CAM by −0.147 eV (−6.4%). The conduction-band bottom is set by our DFT code's gap, so depths below it from VASP's cells would change by as much against VASP's own.", "DD-RSH-CAM's share of exact exchange comes from the electronic permittivity in r²SCAN, and wasn't made self-consistent. Fitted to the screening in the random-phase approximation on r²SCAN's bands, its inverse range is 1.43 Å⁻¹.", "The search can still miss a lower structure. In 91 settled defects of a random sample, twelve further random starting structures at each charge that they held lowered the least energy at some Fermi level by over 0.1 eV in 11, in r²SCAN's first supercell. The median of those falls was 0.4 eV (17% of the gap), and the largest 1.9 eV. Counting unstable charges too, 27 of 424 states fell by over 0.1 eV. This record's values include no such further random structures.", "To scale any error here, 0.1 eV is 4.4% of this crystal's gap in HSE06. The tests and other runs of ours that the methods' notes cite mostly used earlier builds of the programs."], "on r²SCAN": ["Aligned by the mean electrostatic potential, HSE06's valence-band top lies 0.42 eV below r²SCAN's, and its conduction-band bottom 0.26 eV above r²SCAN's, whose gap is 1.58 eV with the supercell's settings. Unless it is said below, a deep level stays put while those edges move, so its depth changes by that edge's shift.", "With r²SCAN, VASP also relaxed the states that are stable or nearly so in a larger supercell, of 160 atoms whose images lie 12.9 Å apart, and corrected them likewise. That changed their energies by −0.01 eV at +3, 0.00 eV at +2, +0.01 eV at +1 and +0.01 eV at −1. The results include those changes, while the structures are the first cell's. Any other charge takes the change of the nearest one that was repeated. Counting from the valence-band top, the first cell alone gave (+3/−1) at 0.85 eV.", "The level (+3/−1) takes more than one electron at once (negative U), and there the charge +2 lies 0.87 eV higher, +1 lies 0.75 eV higher and 0 lies 0.70 eV higher with its hole self-trapped (and its self-interaction taken out).", "At a charge of −1, it has 3 N at 1.38 Å, where Ta had 6 N at 1.95 to 2.26 Å (of which 3 N are now 3.04 to 3.17 Å away), and lies 1.1 Å off the site. At a charge of +3, it has 5 N at 1.45 to 2.42 Å, where Ta had 6 N at 1.95 to 2.26 Å (of which 1 N is now 2.37 Å away), and lies 0.7 Å off the site, and one N atom has moved 2.0 Å off its site, and two N have formed a bond of 1.43 Å.", "At a charge of +1 it or the atoms near it can rearrange, but the best such structure that was found misses being stable by 0.75 eV where it comes nearest: it has 4 N at 1.35 to 2.35 Å, where Ta had 6 N at 1.95 to 2.26 Å (of which 2 N are now 2.97 to 3.04 Å away), and lies 0.9 Å off the site, and one N atom has moved 1.2 Å towards the defect's site, and two N have formed a bond of 1.43 Å.", "By these energies the crystal can't form from N₂ at 1000 K and 1 bar (−1.03 eV for N), so the growth that needs the least of that gas is taken, whether or not it is the best.", "These further numbers aren't settled. The distortion that traps the hole costs 0.66 eV, so that its light would peak at 1.46 eV.", "With the Fermi level at the valence-band top, the formation energy is 5.82 eV at a charge of 0. By these runs that charge is never stable.", "The chemical potentials rest on energies at 0 K in r²SCAN, by our DFT code, of the elements, the host and any competing phases, each relaxed within its symmetry and searched for lower magnetic states in small cells. Those phases were picked from lists of known and predicted crystals by earlier calculations and learned potentials' estimates, so one may have been missed. Unmeasured cells that seem to be only the host with a little of the guest weren't counted.", "The potentials depend on a compound of which our lists have no measured structure. If it isn't really so stable, the defect would usually cost less."], "on HSE06": ["Our DFT code then relaxed the perfect cell and five of the defect's structures in HSE06, on the same lattice. The perfect cell's atoms moved by up to 0.01 Å, which gained 0.03 eV, and the defect's structures were given the same moves beforehand. The valence-band top and the gap of 2.27 eV are HSE06's by our DFT code for the crystal's own cell, whose atoms were relaxed likewise, but on a k-mesh and with its symmetry kept. That hardly changed the gap.", "At each structure's end our DFT code searched for a lower electronic state, with the net spin free. The atoms were held in that search, so it can miss a state that is lower only once they have moved. For the states that count it found none more than 0.03 eV lower.", "With r²SCAN, VASP also relaxed the states that are stable or nearly so in a larger supercell, of 160 atoms whose images lie 12.9 Å apart, and corrected them likewise. That changed their energies by −0.01 eV at +3, 0.00 eV at +2, +0.01 eV at +1 and +0.01 eV at −1. HSE06 wasn't run in that cell, and its energies at those charges are given the same changes. Any other charge takes the change of the nearest one that was repeated.", "As the Fermi level rises through the gap, the defect's charge goes from +3 to −1. (+3/−1) lies 1.01 eV above the valence-band top and 1.26 eV below the conduction-band bottom. It takes more than one electron at once (negative U), and there the charge +2 lies 0.92 eV higher, +1 lies 0.64 eV higher and 0 lies 0.68 eV higher.", "Counting from the valence-band top, the study from r²SCAN's energies, in the same gap, has (+3/−1) at 0.86 eV.", "At a charge of −1, it has 3 N at 1.38 Å, where Ta had 6 N at 1.95 to 2.25 Å (of which 3 N are now 3.05 to 3.21 Å away), and lies 1.1 Å off the site. At a charge of +3, it has 5 N at 1.45 to 2.42 Å, where Ta had 6 N at 1.95 to 2.25 Å (of which 1 N is now 2.37 Å away), and lies 0.7 Å off the site, and one N atom has moved 2.0 Å off its site, and two N have formed a bond of 1.43 Å.", "At a charge of +1 it can rearrange, but the best such structure that was found misses being stable by 0.64 eV where it comes nearest: it has 4 N at 1.34 to 2.35 Å, where Ta had 6 N at 1.95 to 2.25 Å (of which 2 N are now 3.01 to 3.06 Å away), and lies 0.9 Å off the site, and one N atom has moved 1.2 Å off its site, and two N have formed a bond of 1.44 Å.", "The defect's own relaxation in HSE06 gained 0.02 eV at +3, 0.04 eV at +2, 0.06 eV at +1, 0.04 eV at 0 and 0.02 eV at −1."], "on DD-RSH-CAM": ["Our DFT code then relaxed the perfect cell and five of the defect's structures in DD-RSH-CAM, on the same lattice. The perfect cell's atoms moved by up to 0.01 Å, which gained 0.04 eV, and the defect's structures were given the same moves beforehand. The valence-band top and the gap of 2.31 eV are DD-RSH-CAM's by our DFT code for the crystal's own cell, whose atoms were relaxed likewise, but on a k-mesh and with its symmetry kept. That widened the gap by 0.01 eV. DD-RSH-CAM's share of exact exchange falls from 100% at short range to 11% at long range, which is the inverse of the crystal's electronic permittivity, and is half way between at 0.3 Å. Where a band edge is made of d levels whose shell isn't full, DD-RSH-CAM's gap can be far too wide: by 1 to 3 eV in the monoxides from MnO to NiO (Liu et al., 2020, J. Phys.: Condens. Matter 32, 015502). In our tests it is 0.7 eV too wide in TiO₂, whose shell is empty, and in LiCoO₂, whose cobalt has no moment, it is 6.5 eV where HSE06 gives 4.2.", "At each structure's end our DFT code searched for a lower electronic state, with the net spin free. The atoms were held in that search, so it can miss a state that is lower only once they have moved. For the states that count it found none more than 0.03 eV lower.", "With r²SCAN, VASP also relaxed the states that are stable or nearly so in a larger supercell, of 160 atoms whose images lie 12.9 Å apart, and corrected them likewise. That changed their energies by −0.01 eV at +3, 0.00 eV at +2, +0.01 eV at +1 and +0.01 eV at −1. DD-RSH-CAM wasn't run in that cell, and its energies at those charges are given the same changes. Any other charge takes the change of the nearest one that was repeated.", "As the Fermi level rises through the gap, the defect's charge goes from +3 to −1. (+3/−1) lies 1.07 eV above the valence-band top and 1.24 eV below the conduction-band bottom. It takes more than one electron at once (negative U), and there the charge +2 lies 0.77 eV higher, +1 lies 0.57 eV higher and 0 lies 0.58 eV higher.", "Counting from the valence-band top, the study from r²SCAN's energies, in HSE06's gap of 2.3 eV, has (+3/−1) at 0.86 eV. That puts (+3/−1) 1.41 eV below HSE06's conduction-band bottom.", "At a charge of −1, it has 3 N at 1.38 Å, where Ta had 6 N at 1.94 to 2.25 Å (of which 3 N are now 3.06 to 3.22 Å away), and lies 1.1 Å off the site. At a charge of +3, it has 5 N at 1.44 to 2.42 Å, where Ta had 6 N at 1.94 to 2.25 Å (of which 1 N is now 2.37 Å away), and lies 0.7 Å off the site, and one N atom has moved 2.0 Å off its site, and two N have formed a bond of 1.43 Å.", "At a charge of +1 it can rearrange, but the best such structure that was found misses being stable by 0.57 eV where it comes nearest: it has 4 N at 1.34 to 2.34 Å, where Ta had 6 N at 1.94 to 2.25 Å (of which 2 N are now 3.02 to 3.08 Å away), and lies 0.9 Å off the site, and one N atom has moved 1.2 Å off its site, and two N have formed a bond of 1.43 Å.", "The defect's own relaxation in DD-RSH-CAM gained 0.02 eV at +3, 0.05 eV at +2, 0.08 eV at +1, 0.04 eV at 0 and 0.02 eV at −1."]}, "run_times": ["HSE06 single point, with a search for lower states, in our DFT code (80 atoms): 674 s on 8 vCPUs (AMD EPYC).", "HSE06 relaxation, with a search for lower states, in our DFT code, 6 runs (80 atoms): 423 to 1,703 s each on 8 vCPUs (AMD EPYC, Intel Xeon).", "HSE06 band edges of the host in our DFT code (16 atoms): 33 s on 16 vCPUs (AMD EPYC).", "HSE06 relaxation of the host's own cell in our DFT code (16 atoms): 104 s on 8 vCPUs (AMD EPYC).", "HSE06 band edges of the host in our DFT code (16 atoms): 78 s on 8 vCPUs (AMD EPYC).", "DD-RSH-CAM single point, with a search for lower states, in our DFT code (80 atoms): 1,244 s on 8 vCPUs (Intel Xeon).", "DD-RSH-CAM relaxation, with a search for lower states, in our DFT code, 6 runs (80 atoms): 615 to 2,179 s each on 8 vCPUs (AMD EPYC, Intel Xeon).", "DD-RSH-CAM band edges of the host in our DFT code (16 atoms): 43 s on 16 vCPUs (AMD EPYC).", "DD-RSH-CAM relaxation of the host's own cell in our DFT code (16 atoms): 138 s on 8 vCPUs (AMD EPYC).", "DD-RSH-CAM band edges of the host in our DFT code (16 atoms): 245 s on 8 vCPUs (Intel Xeon).", "HSE06 single point of a reference in our DFT code, 2 runs (1 to 4 atoms): 26 to 34 s each on 8 vCPUs (AMD EPYC).", "r²SCAN single point, with a search for lower states, in our DFT code, 3 runs (80 atoms): 61 to 107 s each on 8 vCPUs (AMD EPYC, Intel Xeon).", "r²SCAN single point of a reference in our DFT code, 2 runs (1 to 4 atoms): 4 to 5 s each on 8 vCPUs (AMD EPYC)."]}